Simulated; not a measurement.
{"formula": "Cu2MoO4", "space_group": "Fd-3m", "property": "lattice thermal conductivity", "of": {"temperature_K": 300}, "method": {"name": "harmonic phonons by finite displacements in r²SCAN", "program": "Our DFT code for the forces and phonopy 4.13 for the interpolation, with our own scripts for the force constants and sums", "known_error": "In our tests of r²SCAN, 11 of 136 crystals with a measured structure had an imaginary mode, and in 7 crystals whose lowest mode was at 20i to 73i cm⁻¹, VASP's lay within 9 cm⁻¹ of it."}, "notes": ["Wavevectors q are in the reciprocal axes of the conventional cell.", "The remaining notes are on the crystal's structure and ground state.", "r²SCAN binds monovalent Cu in oxides too weakly against divalent Cu and the metal, by about 0.1 eV for each Cu atom in our test against measurement. So it makes Cu₂O unstable against CuO and Cu, though the real one is stable.", "r²SCAN puts Cu's and Ag's filled d levels too high, so such a compound's gap is typically 0.8 to 1.5 eV too narrow, and can close."], "values": {"conductivity_W_per_m_K": null}, "structure": {"origin_choice": 2, "cell": {"a": 8.577}, "sites": [["Cu", "16c", 0, 0, 0], ["Mo", "8b", 0.375, 0.375, 0.375], ["O", "32e", 0.2531, 0.2531, 0.2531]], "relaxed_in": "r²SCAN", "starting_structure": "a calculated one from the Open Quantum Materials Database"}, "ground_state": {"method": "r²SCAN", "program": "our DFT code", "energy_above_hull_meV_per_atom": 104, "magnetic_order": "none"}, "notes_on_the_results": {"notes": ["No conductivity was calculated, since the Boltzmann equation needs every phonon to be real.", "There are imaginary modes at 2 of the 4 wavevectors that were calculated. The lowest calculated mode is 28i cm⁻¹ at q = (1/2, 1/2, 0). It has 48% of its kinetic energy on Mo, 35% on O and 17% on Cu, and moves the atoms mostly across the wavevector. So the crystal would distort at 0 K, unless zero-point motion prevents it. Heat can make such a structure stable, which harmonic phonons can't show."]}, "run_times": {"this_property": ["Our DFT code, r²SCAN single point, 2 runs (14 atoms): 7 s (144 k-points) and 13 s (6×6×6 k-mesh) on 4 vCPUs (AMD EPYC).", "Our DFT code, r²SCAN single point, 21 runs: from 13 s (14 atoms, 6×6×6 k-mesh) to 59 s (56 atoms, 36 k-points) on 16 vCPUs (AMD EPYC), summing to 11 min.", "Our DFT code, r²SCAN DFPT permittivity and Born charges with their ground state (14 atoms, 5×5×5 k-mesh, further k-points of its own for the field's response): 10 s on 16 vCPUs (AMD EPYC).", "phonopy, phonon spectrum and thermal properties from given force constants (14 atoms): 3 s on 4 vCPUs (AMD EPYC).", "phonopy, phonon density of states from given force constants (14 atoms): 2 s on 4 vCPUs (AMD EPYC).", "Together these used 3.0 vCPU-hours."]}}